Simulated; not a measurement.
{"formula": "La4SeS5", "space_group": "Immm", "property": "spin–orbit splittings at the band edges", "method": {"name": "r²SCAN with spin–orbit coupling", "program": "dft", "known_error": "In our tests on 11 semiconductors with no atom heavier than tellurium, r²SCAN's split-off energies were typically 5% under the measured ones (in Carrier and Wei, arXiv:cond-mat/0403409), while its gaps are usually too narrow, and its spin splittings have had only one test against measurement (Sakano et al., arXiv:1205.3005)."}, "notes": ["The bands, and so the gap, were made self-consistent with spin–orbit coupling, with no atom moved.", "The crystal has an inversion, which with time reversal keeps every level twofold, so no band's spins are split.", "Coordinates of k are in the reciprocal axes of the conventional cell.", "The remaining notes are on the crystal's structure and ground state.", "The gap in r²SCAN+rVV10 is typically 20 to 30% too narrow, by our tests."], "structure": {"cell": {"a": 4.342, "b": 7.987, "c": 16.594}, "sites": [["La", "4g", 0, 0.2378, 0], ["La", "4i", 0, 0, 0.2885], ["Se", "2c", 0.5, 0.5, 0], ["S", "2b", 0, 0.5, 0.5], ["S", "8l", 0, 0.2698, 0.1679]], "relaxed_in": "r²SCAN+rVV10", "starting_structure": "a calculated one from the Alexandria database"}, "values": {"r²SCAN_gap_without_the_coupling_eV": 1.16, "r²SCAN_gap_with_the_coupling_eV": 1.15, "valence_top_at": "Γ", "conduction_bottom_at": "zone-boundary point k = (0, 0, 1)", "valence_spin_splitting_meV": 0, "valence_spin_splitting_coefficient_α_eV_Å": 0, "conduction_spin_splitting_meV": 0, "conduction_spin_splitting_coefficient_α_eV_Å": 0}, "ground_state": {"method": "r²SCAN+rVV10", "program": "dft", "energy_above_hull_meV_per_atom": 107, "magnetic_order": "none"}, "notes_on_the_results": {"notes": ["Without the coupling, neither edge is a threefold level that lies clear of the other bands, so no split-off energy is given."]}, "run_times": {"this_property": ["r²SCAN single point, 2 runs (10 atoms): 10 s (40 k-points) and 13 s (135 k-points) on 4 vCPUs (AMD EPYC).", "r²SCAN single point with band energies, 2 runs (10 atoms, 40 k-points): 10 s (bands at 8 k-points) and 12 s (bands at 43 k-points) on 4 vCPUs (AMD EPYC).", "r²SCAN+SOC single point with band energies (10 atoms, 40 k-points, with a search for the band edges over many further k-points): 15 s on 16 vCPUs (AMD EPYC).", "Together these used 7.0 vCPU-minutes."]}}